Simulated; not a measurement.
{"material": "amorphous Ni₈₂P₁₃Al₅", "nominal_atomic_percent": {"Al": 5.0, "Ni": 82.0, "P": 13.0}, "how_its_cells_were_made": "The learned potential PET-MAD-S 1.6 cooled 6 melts of about 100 atoms (starting temperature 1500 to 1700 K) at 17 to 19 K/ps, with its pressure corrected to DFT's, to 45% of their starting temperature, and then to 300 K in a few ps. VASP, in r²SCAN at one k-point, with collinear spin from a ferromagnetic start, then relaxed each glass's atoms and volume at 0 K. So fast a quench leaves more disorder than a real glass has, and the composition may really crystallise or unmix.", "cell": "Number 1 of 6. One cell's values scatter about the glass's.", "atoms_in_the_cell": {"Al": 5, "Ni": 82, "P": 13}, "structure": {"method": "A learned potential's quench, relaxed in r²SCAN by VASP.", "cubic_cell_side_angstrom": 10.268, "positions_angstrom": {"Al": [[4.09, 9.85, 3.15], [10.26, 4.61, 9.01], [10.01, 6.17, 2.43], [9.28, 7.79, 6.91], [8.32, 1.21, 9.07]], "Ni": [[6.3, 7.32, 7.18], [0.59, 6.81, 8.52], [7.43, 7.09, 3.6], [7.55, 5.86, 1.32], [0.88, 8.0, 0.67], [8.79, 8.23, 1.69], [7.4, 9.21, 8.21], [5.51, 9.64, 6.93], [4.9, 1.61, 7.03], [2.57, 5.49, 7.62], [2.87, 7.85, 2.11], [10.25, 1.78, 5.75], [0.63, 0.99, 8.23], [5.97, 4.64, 4.0], [7.71, 9.94, 0.42], [1.41, 5.59, 0.51], [4.72, 7.08, 0.61], [7.49, 8.84, 5.58], [5.72, 4.99, 6.75], [5.07, 8.46, 8.95], [3.76, 3.82, 6.0], [9.67, 2.58, 3.53], [5.88, 0.53, 4.82], [3.93, 1.91, 4.64], [1.86, 6.29, 3.64], [1.09, 3.63, 6.89], [0.86, 2.04, 1.78], [4.85, 6.73, 3.1], [8.04, 3.89, 9.76], [8.46, 1.88, 1.27], [9.65, 7.0, 4.64], [3.58, 5.27, 9.89], [9.44, 6.42, 0.13], [9.2, 2.83, 7.66], [9.41, 8.62, 9.26], [2.12, 1.26, 10.1], [8.41, 0.68, 4.75], [5.83, 0.58, 9.18], [3.55, 10.19, 5.76], [3.77, 6.26, 5.31], [7.84, 5.79, 5.65], [5.11, 2.65, 2.68], [7.13, 7.69, 10.02], [8.22, 6.34, 8.44], [5.09, 8.47, 4.9], [0.25, 9.23, 5.24], [3.57, 4.34, 3.56], [9.83, 5.4, 6.79], [1.3, 8.89, 7.45], [3.34, 9.24, 0.25], [5.28, 4.79, 1.49], [3.39, 10.16, 8.28], [9.22, 10.18, 7.04], [2.7, 7.48, 9.15], [6.94, 9.6, 3.0], [8.26, 4.67, 3.4], [0.69, 8.38, 3.04], [1.9, 10.11, 1.85], [1.71, 2.94, 4.53], [4.15, 1.11, 1.11], [0.04, 4.67, 4.59], [2.62, 8.41, 4.49], [6.04, 2.83, 5.45], [5.48, 9.38, 1.03], [4.36, 3.72, 8.32], [7.24, 1.06, 6.79], [3.61, 7.99, 6.92], [1.34, 4.23, 2.52], [7.29, 2.28, 3.41], [1.36, 7.0, 6.03], [9.77, 0.28, 2.75], [2.65, 1.99, 7.18], [1.74, 0.55, 4.06], [8.34, 3.35, 5.47], [6.6, 2.9, 8.09], [3.16, 3.39, 1.06], [10.23, 2.5, 9.92], [2.07, 3.46, 9.12], [6.06, 5.36, 9.35], [9.58, 4.09, 1.33], [10.12, 0.16, 0.4], [5.81, 2.77, 0.17]], "P": [[6.44, 7.67, 1.82], [2.83, 2.06, 2.75], [4.51, 6.4, 8.22], [3.22, 5.66, 1.82], [5.91, 6.52, 5.11], [7.25, 3.75, 1.66], [2.01, 4.96, 5.44], [1.43, 9.49, 9.5], [1.53, 0.41, 6.26], [6.36, 1.03, 1.64], [7.81, 4.51, 7.43], [4.02, 1.84, 9.2], [8.86, 8.89, 3.83]]}}, "density": {"method": "The volume that VASP's r²SCAN gave after the learned potential's quench.", "known_error": "Against 31 measured amorphous metals it was 3% high on average, and its root-mean-square error in a change was 9%.", "g_per_cm3": 8.21}}